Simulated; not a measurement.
{"material": "amorphous Y₂O₃ on monolayer MoTe₂", "family": "amorphous insulators on monolayer channels", "design": {"channel": "MoTe2", "host": "Y", "guest": null, "share": 0.2, "nitrogen": 0}, "what": "one periodic stack of amorphous Y₂O₃ and monolayer MoTe₂, with two interfaces", "formula": "Mo12Y54H8O85Te24", "method": "A stack is periodic, with one perfect trigonal prismatic sheet of 12 formula units between the two faces of a film of the insulator. The film was melted and quenched alone by the learned potential PET-MAD, with every mass set to 25 u, and four hydrogens on each face, which extra anions balance (two H₂O in an oxide). Restraints kept it within 21 Å, the anions apart, and each hydrogen on an anion near its face. That potential, with D3's dispersion, laid the sheet on the film and set the stack's height. Then r²SCAN+rVV10 relaxed its atoms for up to about eight steps at Γ, and r²SCAN at one other k-point lined up the sheet and the film's middle by the potentials at their atoms. The insulator's edges are medians over 6 cells of the glass alone, which PET-MAD quenched and r²SCAN relaxed. They are from PBE0 with 1/ε∞ of exact exchange, in one snapshot of PET-MAD's zero-point and 300 K vibrations. The sheet is cut from the 2H crystal, as r²SCAN+rVV10 relaxes that. Its edges are the free sheet's in HSE06, each moved as spin–orbit coupling moves r²SCAN's. The code is our DFT code, but for the crystal, the spin–orbit shifts and the glass's ε∞, which are VASP's.", "check_against_measurements": {"summary": "This method failed its check, against 20 barriers for holes by photoemission on MoS₂ and WS₂ of one or more layers. A change of insulator was 1.31 eV off (root mean square), where 0.5 was allowed and predicting no change gives 1.28. The values were 1.0 eV off, and the worst, one each of TiO₂ and ZnO, 2.5 eV. Three changes of channel on silica were 0.95 eV off, against 0.57. Six conduction edges by internal photoemission were from 0.4 eV too low to 1.4 eV too high. These figures are from before hydrogen was tethered to the anions in the melt. The channel's gap, which the barrier for electrons subtracts, is unchecked, as are the density, the permittivity and the bonds.", "properties": {}}, "caveats": ["The barriers rest on the dipoles of the film's faces, which the potential and the assumed amount of hydrogen set, and the standard errors leave that out. The potential feels no long-range field, and nothing keeps a film unpolarised. So a stack's barriers are for the film's middle, between faces whose own can differ by 2 eV. An insulator that is grown on a sheet may meet it quite differently, and its screening of the sheet's gap isn't included.", "A stack has a gap if r²SCAN gives it over 0.3 eV at its one k-point. The others are averaged in, and the mean is unsound if they are the majority.", "By our own rule, a cell is partly crystallised if its cations' strongest Bragg peak is over half a perfect crystal's. Glassy ones have 0.15 to 0.4 of it, and some lie between.", "The hybrid's gaps of these glasses can miss those of real films by about 2 eV either way. Silica's is 9.9 eV against a measured 8.9 (Afanas'ev and Stesmans, 2000).", "The quick quench leaves defects in some films, such as molecules of water, or silicon with under four anions."], "this_stack": {"electron_barrier_ev": 2.664, "hole_barrier_ev": 1.427, "r2scan_gap_at_one_k_point_ev": 1.245}, "mean_of_all_stacks": {"electron_barrier_ev": 2.704, "hole_barrier_ev": 1.387, "percent_with_a_gap": 100.0}, "partly_crystallised": false, "strongest_bragg_peak_of_the_cations": 0.395, "closest_pair_across_without_hydrogen": {"atoms": "Te–O", "angstrom": 2.95}, "hydrogens_on_no_anion": 0, "oxygens_with_two_or_more_hydrogens": 0, "quench_ps": 15.0, "structure_from_learned_potential": {"lattice_angstrom": [[12.271, 0.0, 0.0], [-6.135, 10.627, 0.0], [0.0, 0.0, 25.055]], "sites_fractional": [["Mo", 0.169, 0.6809, 0.0699], ["Te", 0.8343, 0.3462, 0.9976], ["Te", 0.8319, 0.346, 0.1407], ["Mo", 0.3366, 0.0143, 0.0702], ["Te", 0.002, 0.6818, 0.9976], ["Te", 0.0022, 0.6829, 0.1399], ["Mo", 0.1713, 0.1799, 0.0719], ["Te", 0.833, 0.8487, 0.9988], ["Te", 0.838, 0.8487, 0.1431], ["Mo", 0.3324, 0.5135, 0.0725], ["Te", 0.0009, 0.1824, 0.0051], ["Te", 0.0021, 0.1854, 0.1415], ["Mo", 0.5023, 0.848, 0.0718], ["Te", 0.1695, 0.5142, 0.9986], ["Te", 0.165, 0.5159, 0.1435], ["Mo", 0.5027, 0.3488, 0.0717], ["Te", 0.1693, 0.0155, 0.9976], ["Te", 0.1709, 0.01, 0.1409], ["Mo", 0.6696, 0.6821, 0.0723], ["Te", 0.3344, 0.348, 0.0004], ["Te", 0.3351, 0.3467, 0.1438], ["Mo", 0.8312, 0.0122, 0.0726], ["Te", 0.5007, 0.6793, 0.0008], ["Te", 0.5004, 0.6806, 0.144], ["Mo", 0.667, 0.179, 0.0699], ["Te", 0.3374, 0.8476, 0.9991], ["Te", 0.3343, 0.8471, 0.1428], ["Mo", 0.8351, 0.5142, 0.0696], ["Te", 0.5006, 0.1824, 0.999], ["Te", 0.5023, 0.1804, 0.1424], ["Mo", 0.0018, 0.8496, 0.069], ["Te", 0.6676, 0.5159, 0.9994], ["Te", 0.6721, 0.5146, 0.143], ["Mo", 0.0018, 0.354, 0.0709], ["Te", 0.668, 0.0116, 0.9989], ["Te", 0.6669, 0.0154, 0.1436], ["Y", 0.8468, 0.9248, 0.2802], ["O", 0.1435, 0.6185, 0.567], ["Y", 0.8764, 0.9769, 0.8438], ["O", 0.5393, 0.3434, 0.713], ["O", 0.0113, 0.2406, 0.5984], ["Y", 0.0844, 0.9908, 0.5419], ["O", 0.5439, 0.6594, 0.7058], ["O", 0.2864, 0.9199, 0.8139], ["Y", 0.0847, 0.2764, 0.818], ["Y", 0.4389, 0.703, 0.2851], ["Y", 0.1795, 0.1111, 0.3152], ["Y", 0.9675, 0.4821, 0.4155], ["Y", 0.2242, 0.0012, 0.6553], ["O", 0.3486, 0.6855, 0.6498], ["Y", 0.1806, 0.415, 0.3423], ["O", 0.239, 0.1548, 0.5796], ["O", 0.8147, 0.7273, 0.3035], ["Y", 0.1016, 0.9105, 0.8099], ["Y", 0.3132, 0.8353, 0.7406], ["O", 0.0008, 0.9403, 0.6236], ["Y", 0.8197, 0.6423, 0.475], ["O", 0.0964, 0.0904, 0.4694], ["O", 0.227, 0.9486, 0.508], ["O", 0.3308, 0.0851, 0.2769], ["O", 0.8819, 0.1228, 0.6883], ["Y", 0.0835, 0.5897, 0.2977], ["O", 0.7968, 0.9064, 0.7559], ["O", 0.4533, 0.6487, 0.499], ["O", 0.8055, 0.0811, 0.3885], ["O", 0.6517, 0.2011, 0.7611], ["O", 0.9344, 0.8383, 0.8617], ["O", 0.0428, 0.8805, 0.728], ["O", 0.9585, 0.7761, 0.5348], ["O", 0.3713, 0.0606, 0.7195], ["O", 0.1843, 0.805, 0.672], ["Y", 0.7892, 0.1677, 0.4676], ["O", 0.6613, 0.8327, 0.8523], ["O", 0.7649, 0.3026, 0.4112], ["Y", 0.631, 0.8388, 0.5081], ["O", 0.9884, 0.3757, 0.3321], ["Y", 0.5126, 0.5116, 0.5024], ["Y", 0.3276, 0.5411, 0.7194], ["Y", 0.7222, 0.0548, 0.7449], ["Y", 0.3327, 0.6523, 0.5592], ["O", 0.303, 0.4695, 0.4184], ["O", 0.0046, 0.3232, 0.4634], ["Y", 0.1852, 0.3089, 0.4681], ["O", 0.8403, 0.7913, 0.4186], ["O", 0.6527, 0.0609, 0.6549], ["O", 0.2227, 0.4306, 0.5433], ["O", 0.6068, 0.5181, 0.4195], ["O", 0.059, 0.0772, 0.7911], ["O", 0.7237, 0.3221, 0.2769], ["Y", 0.523, 0.2293, 0.2976], ["Y", 0.5476, 0.8379, 0.6541], ["O", 0.3673, 0.4042, 0.6815], ["Y", 0.4682, 0.091, 0.8086], ["O", 0.0429, 0.0503, 0.2466], ["O", 0.4077, 0.0654, 0.6039], ["O", 0.4021, 0.8052, 0.3474], ["Y", 0.6604, 0.6918, 0.3666], ["O", 0.8195, 0.4469, 0.8345], ["O", 0.1373, 0.7838, 0.3016], ["Y", 0.4205, 0.3988, 0.3703], ["O", 0.0405, 0.1402, 0.8863], ["Y", 0.5999, 0.9459, 0.3764], ["O", 0.4579, 0.5886, 0.3396], ["O", 0.5763, 0.4305, 0.31], ["O", 0.5168, 0.901, 0.739], ["O", 0.9252, 0.5099, 0.5027], ["O", 0.1607, 0.4401, 0.6671], ["Y", 0.2227, 0.3135, 0.6177], ["O", 0.5935, 0.7885, 0.42], ["Y", 0.8141, 0.0882, 0.5983], ["O", 0.1972, 0.2395, 0.3816], ["O", 0.4976, 0.8532, 0.5681], ["Y", 0.4307, 0.9662, 0.5218], ["Y", 0.1131, 0.733, 0.5058], ["Y", 0.6551, 0.7178, 0.7778], ["O", 0.6121, 0.1397, 0.875], ["Y", 0.6456, 0.3852, 0.7844], ["O", 0.163, 0.5753, 0.3848], ["Y", 0.9959, 0.7877, 0.3598], ["Y", 0.2882, 0.1077, 0.4414], ["Y", 0.5486, 0.1635, 0.6709], ["O", 0.2262, 0.635, 0.756], ["O", 0.7918, 0.2369, 0.5489], ["O", 0.242, 0.5605, 0.2768], ["O", 0.4569, 0.2548, 0.8136], ["Y", 0.9229, 0.6772, 0.7161], ["O", 0.012, 0.6978, 0.8038], ["Y", 0.9637, 0.3295, 0.6828], ["O", 0.9096, 0.5663, 0.346], ["O", 0.5589, 0.0814, 0.3326], ["Y", 0.9853, 0.0202, 0.7076], ["O", 0.2861, 0.3276, 0.292], ["O", 0.0258, 0.3924, 0.8671], ["Y", 0.7717, 0.525, 0.2849], ["O", 0.2696, 0.3871, 0.7826], ["O", 0.4512, 0.4253, 0.5818], ["Y", 0.0422, 0.531, 0.7971], ["O", 0.8255, 0.1158, 0.8217], ["O", 0.8375, 0.1059, 0.2687], ["Y", 0.7793, 0.4079, 0.5702], ["O", 0.1874, 0.1525, 0.6871], ["O", 0.6965, 0.6911, 0.5246], ["O", 0.3078, 0.7661, 0.4868], ["O", 0.4755, 0.1527, 0.486], ["O", 0.0083, 0.6955, 0.433], ["Y", 0.5651, 0.4827, 0.6549], ["Y", 0.8212, 0.7738, 0.5958], ["Y", 0.1318, 0.612, 0.6544], ["O", 0.6395, 0.592, 0.8523], ["O", 0.6041, 0.3214, 0.6147], ["Y", 0.8448, 0.6377, 0.8529], ["O", 0.9803, 0.9744, 0.3445], ["Y", 0.6013, 0.3182, 0.4368], ["Y", 0.3352, 0.2669, 0.7449], ["O", 0.6601, 0.4359, 0.5095], ["O", 0.9386, 0.4386, 0.6191], ["O", 0.5903, 0.9941, 0.4666], ["O", 0.971, 0.3336, 0.7682], ["O", 0.7559, 0.6063, 0.7685], ["Y", 0.7953, 0.226, 0.326], ["O", 0.8277, 0.0168, 0.5052], ["Y", 0.3602, 0.6694, 0.4217], ["Y", 0.0259, 0.4012, 0.5476], ["Y", 0.9165, 0.998, 0.4239], ["O", 0.441, 0.2272, 0.3791], ["O", 0.9329, 0.5235, 0.2354], ["O", 0.78, 0.6172, 0.6465], ["O", 0.9741, 0.5337, 0.7154], ["O", 0.3758, 0.31, 0.4749], ["Y", 0.4402, 0.2419, 0.5578], ["O", 0.7193, 0.8766, 0.6076], ["Y", 0.3196, 0.9322, 0.325], ["Y", 0.8259, 0.2763, 0.8535], ["O", 0.6488, 0.8395, 0.3089], ["O", 0.2018, 0.9744, 0.3759], ["H", 0.3247, 0.3654, 0.2585], ["H", 0.0803, 0.0699, 0.2118], ["H", 0.9083, 0.1592, 0.2463], ["H", 0.8812, 0.4325, 0.2391], ["H", 0.6004, 0.6082, 0.8823], ["H", 0.5791, 0.1259, 0.9108], ["H", 0.034, 0.1762, 0.9194], ["H", 0.6133, 0.8741, 0.858]]}, "structure_after_r2scan": {"lattice_angstrom": [[12.271, 0.0, 0.0], [-6.135, 10.627, 0.0], [0.0, 0.0, 25.055]], "sites_fractional": [["Mo", 0.168, 0.6893, 0.069], ["Te", 0.8199, 0.3566, 0.9934], ["Te", 0.8146, 0.353, 0.1428], ["Mo", 0.3033, 0.0067, 0.0684], ["Te", 0.9852, 0.6901, 0.0032], ["Te", 0.9852, 0.6906, 0.1338], ["Mo", 0.1696, 0.1889, 0.0707], ["Te", 0.8173, 0.8576, 0.9953], ["Te", 0.8214, 0.8576, 0.1451], ["Mo", 0.3009, 0.5064, 0.0707], ["Te", 0.984, 0.1915, 0.0095], ["Te", 0.9857, 0.193, 0.1348], ["Mo", 0.4852, 0.8723, 0.0697], ["Te", 0.1528, 0.5228, 0.9938], ["Te", 0.1502, 0.5242, 0.1455], ["Mo", 0.4855, 0.3728, 0.0699], ["Te", 0.1521, 0.0243, 0.9936], ["Te", 0.1553, 0.0196, 0.1441], ["Mo", 0.6679, 0.6902, 0.071], ["Te", 0.317, 0.3561, 0.9952], ["Te", 0.3192, 0.3562, 0.1452], ["Mo", 0.7999, 0.0059, 0.0714], ["Te", 0.4842, 0.6882, 0.0052], ["Te", 0.484, 0.6903, 0.1362], ["Mo", 0.6669, 0.1877, 0.0677], ["Te", 0.3193, 0.8554, 0.9939], ["Te", 0.318, 0.8563, 0.1443], ["Mo", 0.8026, 0.5071, 0.0686], ["Te", 0.4843, 0.1903, 0.0038], ["Te", 0.486, 0.1889, 0.1343], ["Mo", 0.9863, 0.8739, 0.0687], ["Te", 0.6512, 0.5249, 0.9951], ["Te", 0.6541, 0.5223, 0.1449], ["Mo", 0.9858, 0.377, 0.0699], ["Te", 0.652, 0.0199, 0.994], ["Te", 0.6495, 0.0246, 0.1453], ["Y", 0.8504, 0.9251, 0.2819], ["O", 0.1484, 0.6153, 0.5677], ["Y", 0.8725, 0.9724, 0.8427], ["O", 0.5517, 0.3485, 0.7158], ["O", 0.0155, 0.239, 0.5997], ["Y", 0.0893, 0.9881, 0.5427], ["O", 0.554, 0.6589, 0.7051], ["O", 0.2961, 0.925, 0.8174], ["Y", 0.1017, 0.2794, 0.8206], ["Y", 0.4435, 0.7003, 0.2865], ["Y", 0.1833, 0.1086, 0.315], ["Y", 0.9704, 0.4798, 0.4158], ["Y", 0.2246, 0.9984, 0.6577], ["O", 0.3534, 0.676, 0.6485], ["Y", 0.1816, 0.411, 0.3433], ["O", 0.2415, 0.1523, 0.5806], ["O", 0.8194, 0.7267, 0.3034], ["Y", 0.1121, 0.9177, 0.8108], ["Y", 0.31, 0.831, 0.7452], ["O", 0.0053, 0.936, 0.6256], ["Y", 0.8235, 0.6397, 0.4761], ["O", 0.0992, 0.0864, 0.4702], ["O", 0.2304, 0.9458, 0.5081], ["O", 0.3355, 0.0836, 0.2774], ["O", 0.883, 0.1194, 0.6883], ["Y", 0.0877, 0.5873, 0.2978], ["O", 0.8004, 0.9058, 0.7556], ["O", 0.4582, 0.6458, 0.4976], ["O", 0.8103, 0.0786, 0.3878], ["O", 0.6582, 0.1997, 0.7609], ["O", 0.9403, 0.8386, 0.8591], ["O", 0.0556, 0.8884, 0.7296], ["O", 0.9626, 0.7742, 0.5354], ["O", 0.372, 0.0645, 0.7218], ["O", 0.1773, 0.7939, 0.6761], ["Y", 0.7949, 0.1657, 0.4674], ["O", 0.6675, 0.7988, 0.8531], ["O", 0.7693, 0.3002, 0.4113], ["Y", 0.6351, 0.8371, 0.5084], ["O", 0.9911, 0.3727, 0.3305], ["Y", 0.5178, 0.5086, 0.5034], ["Y", 0.3386, 0.5391, 0.7205], ["Y", 0.7202, 0.0487, 0.744], ["Y", 0.3366, 0.648, 0.5577], ["O", 0.3021, 0.4631, 0.4188], ["O", 0.009, 0.3201, 0.4631], ["Y", 0.189, 0.3046, 0.4698], ["O", 0.8456, 0.7877, 0.4185], ["O", 0.6548, 0.0592, 0.6537], ["O", 0.2262, 0.4271, 0.5441], ["O", 0.6109, 0.5152, 0.42], ["O", 0.0592, 0.0803, 0.7941], ["O", 0.7276, 0.3225, 0.2773], ["Y", 0.5273, 0.2293, 0.2985], ["Y", 0.5489, 0.8362, 0.6531], ["O", 0.3764, 0.4026, 0.6814], ["Y", 0.4793, 0.0924, 0.81], ["O", 0.0444, 0.0619, 0.2459], ["O", 0.4077, 0.0605, 0.6061], ["O", 0.4073, 0.8039, 0.3474], ["Y", 0.6656, 0.6892, 0.3673], ["O", 0.8379, 0.451, 0.8311], ["O", 0.1432, 0.7819, 0.3014], ["Y", 0.4242, 0.3967, 0.3714], ["O", 0.0176, 0.1409, 0.8896], ["Y", 0.6043, 0.9441, 0.3771], ["O", 0.4602, 0.5885, 0.3429], ["O", 0.5801, 0.4323, 0.3093], ["O", 0.5123, 0.9032, 0.7369], ["O", 0.9311, 0.5077, 0.5036], ["O", 0.1642, 0.433, 0.6723], ["Y", 0.2267, 0.3111, 0.6193], ["O", 0.6025, 0.789, 0.4204], ["Y", 0.8172, 0.0874, 0.5989], ["O", 0.207, 0.2322, 0.3835], ["O", 0.4993, 0.8494, 0.5678], ["Y", 0.4323, 0.962, 0.5217], ["Y", 0.1156, 0.7284, 0.5062], ["Y", 0.6712, 0.7105, 0.7742], ["O", 0.6266, 0.1824, 0.8767], ["Y", 0.6514, 0.3881, 0.7889], ["O", 0.1656, 0.5714, 0.3843], ["Y", 0.0009, 0.7851, 0.3602], ["Y", 0.2911, 0.1065, 0.4411], ["Y", 0.5509, 0.16, 0.6726], ["O", 0.2384, 0.6329, 0.7587], ["O", 0.798, 0.2366, 0.5485], ["O", 0.2467, 0.5571, 0.2776], ["O", 0.4583, 0.2503, 0.8141], ["Y", 0.9477, 0.6831, 0.7123], ["O", 0.0357, 0.7044, 0.8028], ["Y", 0.9663, 0.3262, 0.6855], ["O", 0.9153, 0.5655, 0.3455], ["O", 0.5644, 0.0809, 0.3324], ["Y", 0.9895, 0.0216, 0.7082], ["O", 0.2885, 0.3257, 0.2931], ["O", 0.0348, 0.3912, 0.8675], ["Y", 0.7766, 0.526, 0.2853], ["O", 0.2827, 0.3864, 0.784], ["O", 0.4572, 0.4224, 0.582], ["Y", 0.0515, 0.5285, 0.7984], ["O", 0.7802, 0.0807, 0.827], ["O", 0.8289, 0.0995, 0.2663], ["Y", 0.7849, 0.4067, 0.5718], ["O", 0.1901, 0.1526, 0.6881], ["O", 0.7003, 0.6892, 0.5255], ["O", 0.3106, 0.7617, 0.4861], ["O", 0.4779, 0.1495, 0.4867], ["O", 0.0106, 0.6906, 0.4334], ["Y", 0.5742, 0.48, 0.6543], ["Y", 0.8252, 0.7726, 0.5964], ["Y", 0.1416, 0.6056, 0.6548], ["O", 0.6416, 0.5472, 0.8422], ["O", 0.6078, 0.3178, 0.6161], ["Y", 0.8627, 0.6402, 0.8481], ["O", 0.986, 0.9716, 0.3445], ["Y", 0.6054, 0.3149, 0.4383], ["Y", 0.3464, 0.2644, 0.7443], ["O", 0.6658, 0.4338, 0.5104], ["O", 0.9445, 0.4356, 0.6204], ["O", 0.5943, 0.9923, 0.4667], ["O", 0.9661, 0.3131, 0.7726], ["O", 0.7848, 0.6185, 0.7654], ["Y", 0.797, 0.2235, 0.3262], ["O", 0.8318, 0.0143, 0.5044], ["Y", 0.3648, 0.665, 0.421], ["Y", 0.0287, 0.397, 0.548], ["Y", 0.9196, 0.9936, 0.4246], ["O", 0.448, 0.2267, 0.3796], ["O", 0.9375, 0.5248, 0.2336], ["O", 0.7914, 0.6162, 0.6457], ["O", 0.9862, 0.5273, 0.7171], ["O", 0.3806, 0.3073, 0.4759], ["Y", 0.4425, 0.2374, 0.5589], ["O", 0.7223, 0.8756, 0.6077], ["Y", 0.3242, 0.9306, 0.3253], ["Y", 0.8329, 0.2708, 0.8472], ["O", 0.6524, 0.8357, 0.3094], ["O", 0.2056, 0.9714, 0.3756], ["H", 0.3266, 0.3647, 0.2596], ["H", 0.0631, 0.1249, 0.2192], ["H", 0.8966, 0.155, 0.2428], ["H", 0.8871, 0.434, 0.2397], ["H", 0.5855, 0.5373, 0.8711], ["H", 0.593, 0.1976, 0.9088], ["H", 0.9991, 0.1838, 0.9173], ["H", 0.6132, 0.8327, 0.8603]]}, "definitions": "The barrier for holes is the channel's valence edge less the insulator's, and that for electrons is the insulator's conduction edge less the channel's. By our own rule, the glass's valence edge passes over one filled level for every 20 anions, which in oxides usually puts it 0.2 to 0.7 eV under the highest, and with nitrogen can put it further. Its conduction edge passes over up to as many empty levels that are spread over fewer than ten atoms.", "run_times": ["r²SCAN and HSE06 on the channel in our DFT code, 2 runs (3 to 12 atoms): 17 to 235 s each on 16 vCPUs (AMD EPYC, Intel Xeon).", "melt, quench and vibrations of the glass with PET-MAD, 6 runs (100 atoms): 794 to 1,457 s each on 4 vCPUs (AMD EPYC, Intel Xeon).", "r²SCAN relaxation of the glass in our DFT code, 6 runs (100 atoms): 71 to 793 s each on 16 vCPUs (AMD EPYC, Intel Xeon).", "levels of the glass in our DFT code, once with HSE06 and twice with dielectric-dependent PBE0, 6 runs (100 atoms): 268 to 374 s each on 16 vCPUs (AMD EPYC, Intel Xeon).", "melt and quench of the film with PET-MAD, 16 runs (147 atoms): 976 to 3,776 s each on 4 vCPUs (AMD EPYC, Intel Xeon).", "relaxation of the sheet on the film with PET-MAD and D3, 16 runs (183 atoms): 474 to 769 s each on 4 vCPUs (AMD EPYC).", "r²SCAN+rVV10 relaxation of the stack in our DFT code, 15 runs (183 atoms): 103 to 216 s each on 16 vCPUs (AMD EPYC, Intel Xeon).", "r²SCAN+rVV10 relaxation of the stack in our DFT code, with no result as it stopped with an error, 2 runs: 3,392 to 3,500 s each on 16 vCPUs (AMD EPYC)."]}